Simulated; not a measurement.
{"formula": "Cs2GeBr5F", "space_group": "I4mm", "property": "relaxed structure and formation energy", "method": {"name": "r²SCAN+rVV10", "program": "dft"}, "notes": ["A learned potential took the relaxation's first steps, and DFT finished it. No distortion of lower symmetry was looked for, except any that an order of spins or orbitals brings, so the crystal may be unstable against one.", "The hull is built from a list of measured and predicted phases of these elements, in the same method. Most of those were relaxed by a learned potential and then loosely by DFT, which in a few left the potential's cell as it was.", "A label such as Br1 counts that element's sites, in the structure's order.", "The formation energy is relative to bcc Cs, diamond Ge, solid Br₂ and F₂ molecules.", "Our list of phases has no other structure of this formula, so none was compared.", "The gap of a halide in r²SCAN+rVV10 is typically 25 to 35% too narrow, by our tests."], "values": {"formation_energy_eV_per_atom": -1.571, "energy_above_hull_meV_per_atom": 30, "cohesive_energy_eV_per_atom": 3.12, "band_gap_eV": 1.55, "gap_is_direct": true, "least_direct_gap_eV": 1.55, "density_g_per_cm3": 4.31, "volume_Å3_per_atom": 32.44, "magnetic_order": "none", "dimensions_of_bonding": 3, "is_polar": true, "nearest_neighbours_Å": {"Ge–F": 1.79, "Ge–Br": 2.5, "Cs–Br": 3.71}, "neighbours": {"Cs": "10 Br (4 at 3.71, 2 at 3.73 and 4 at 3.74 Å) and 2 F at 3.82 Å [CsBr₁₀F₂ cuboctahedron]", "Ge": "1 F at 1.79 Å and 5 Br at 2.50 Å [GeFBr₅ octahedron]", "Br1": "1 Ge at 2.50 Å and 4 Cs at 3.73 Å", "Br2": "1 Ge at 2.50 Å and 4 Cs (2 at 3.71 and 2 at 3.74 Å)", "F": "1 Ge at 1.79 Å and 4 Cs at 3.82 Å"}, "lowest_mixture_of_other_formulas": [{"formula": "Cs2GeBr6", "space_group": "Fm-3m", "share_of_atoms": 0.833, "formation_energy_eV_per_atom": -1.308, "structure_is_by_analogy": true}, {"formula": "Cs2GeF6", "space_group": "P-3m1", "share_of_atoms": 0.167, "formation_energy_eV_per_atom": -3.067, "structure_is_by_analogy": true}], "energy_above_that_mixture_meV_per_atom": 30}, "structure": {"cell": {"a": 7.458, "c": 10.499}, "sites": [["Cs", "4b", 0, 0.5, 0], ["Ge", "2a", 0, 0, 0.2505], ["Br", "2a", 0, 0, 0.0122], ["Br", "8c", 0.2367, 0.2367, 0.2522], ["F", "2a", 0, 0, 0.4211]], "relaxed_in": "r²SCAN+rVV10", "before_relaxation": {"source": "a calculated one from the Alexandria database", "space_group": "I4mm", "cell": {"a": 7.74, "c": 10.947}, "sites": [["Cs", "4b", 0, 0.5, 0], ["Ge", "2a", 0, 0, 0.2501], ["Br", "2a", 0, 0, 0.0191], ["Br", "8c", 0.2309, 0.2309, 0.2526], ["F", "2a", 0, 0, 0.4169]]}}, "notes_on_the_results": {"notes": ["The Cs₂GeF₆ in the mixture lies 5 meV per atom below a measured form, which is in space group Fm-3m (COD 1010286).", "No moments survive from a start with parallel spins.", "The band gap is direct, at Γ."], "on_the_method": {"known_error": "On compounds with a large volume per atom in our tests, it missed measured formation enthalpies by 0.06 eV per atom and volumes by 1.7% on average. Its competing phases and elements may have used any of our builds. Put on one zero, their energies agreed within 0.13 meV per atom in nine of ten, but about one magnetic run in fifty ended in another state."}}, "run_times": {"relaxation_and_ground_state": ["The learned potential PET-MAD, first guess at the structure, which DFT may not use (9 atoms): 16 s on 4 vCPUs (AMD EPYC).", "r²SCAN+rVV10 single point, 2 runs (9 atoms): 14 s (5×5×5 k-mesh) and 19 s (3×3×3 k-mesh, spin-polarised) on 4 vCPUs (Intel Xeon).", "r²SCAN+rVV10 relaxation (9 atoms, 3×3×3 k-mesh, 5 steps): 13 s on 4 vCPUs (Intel Xeon).", "r²SCAN+rVV10 single point with band energies, 2 runs (9 atoms, 3×3×3 k-mesh): 11 s (bands at 3 k-points) and 27 s (bands at 37 k-points) on 4 vCPUs (Intel Xeon).", "Together these used 6.7 vCPU-minutes."]}}